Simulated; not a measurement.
{"formula": "YFeO3", "space_group": "Pnma", "property": "the electronic and static permittivities, Born charges and optical vibrations at Γ", "method": {"name": "the dielectric response, starting from the crystal as relaxed in r²SCAN", "program": "our DFT code", "run_in": "PBEsol+U", "as_run": ["Perturbation theory here doesn't take r²SCAN with spin, so the crystal was relaxed again in PBEsol+U, with a U of 3.5 eV on Fe. Its cell is then 0.6% smaller, and its gap on the k-mesh is 2.04 eV."], "in_general": "Perturbation theory gives the electronic permittivity and Born charges, without dispersion corrections. Where it can't take the ground state's functional, the crystal is relaxed in another. Harmonic vibrations give the ions' part. Against measurements, r²SCAN's electronic permittivity was typically 5% off (HSE06's 2%), at worst 31% high or 66% low, and the top frequency 3%. Across 120 crystals, r²SCAN's static permittivity was typically 4% off below 20, and 21% above. Our DFT code gives the electrons' response and force constants. A repeat uses VASP. Our own scripts take slopes where VASP gives only forces or Berry phases, impose symmetry and sum rules, find the modes, and apply Gonze and Lee's formulas.", "caveats": ["In our tests on other crystals, without a U, PBEsol's electronic permittivity was typically 10% above measurement, and more at narrow gaps."]}, "notes": ["Our DFT code calculated the response to a field and the vibrations at Γ by perturbation theory in PBEsol+U, for the relaxed crystal, in its magnetic order."], "structure": {"cell": {"a": 5.601, "b": 7.6, "c": 5.269}, "sites": [["Y", "4c", 0.0701, 0.25, 0.4809], ["Fe", "4a", 0, 0, 0], ["O", "4c", 0.4604, 0.25, 0.6115], ["O", "8d", 0.1954, 0.5573, 0.6927]], "relaxed_in": "r²SCAN", "starting_structure": "a measured one from the Crystallography Open Database"}, "values": {"electronic_permittivity": 6.41, "static_permittivity": 27.5, "refractive_index": 2.532, "birefringence": 0.08, "lowest_optical_vibration_at_Γ_in_cm⁻¹": 91, "highest_vibration_at_Γ_without_the_longitudinal_shift_in_cm⁻¹": 622, "highest_vibration_at_Γ_with_the_longitudinal_shift_in_cm⁻¹": 627}, "notes_on_the_results": {"notes": ["Perturbation theory here doesn't take r²SCAN with spin, so the crystal was relaxed again in PBEsol+U, with a U of 3.5 eV on Fe. Its cell is then 0.6% smaller, and its gap on the k-mesh is 2.04 eV. In our tests on other crystals, without a U, PBEsol's electronic permittivity was typically 10% above measurement, and more at narrow gaps.", "Electronic permittivity ε∞, with the ions held: 6.65 along a, 6.24 along b and 6.35 along c, with a mean of 6.41. Well below the gap and above the vibrations, the mean gives a refractive index of 2.532, and the birefringence is 0.080.", "Born charges in e, as means over directions: Y +3.85, Fe +4.07, O1 −2.65 (principal values −3.27, −2.77 and −1.92), O2 −2.63 (principal values −3.44, −2.34 and −2.12).", "Static permittivity, with the ions free and the cell held: 25.9 along a, 29.1 along b and 27.6 along c, with a mean of 27.5. Of the 21.1 that the ions add to the mean, 3.08 comes from the vibration at 310 cm⁻¹ (kinetic energy 53% Fe and 44% O), 2.86 from that at 246 cm⁻¹ (66% Fe and 32% O) and 2.36 from that at 234 cm⁻¹ (55% O, 35% Fe and 10% Y). The lowest vibration that adds 0.1 or more is at 135 cm⁻¹ (63% Y and 32% Fe), and adds 0.10. The polar vibrations' mean frequency, weighted by what each adds and taken over inverse squares, is 231 cm⁻¹.", "Optical vibrations at Γ, without the longitudinal shift, run from 91 to 622 cm⁻¹, and number 57. The lowest one's kinetic energy is 59% Y, 24% O and 17% Fe, and the highest one's 100% O. With the field that a long polar wave brings, the highest frequency in any direction is 627 cm⁻¹, and that vibration's kinetic energy is 79% O and 13% Fe."]}, "run_times": {"this_calculation": ["Our DFT code, PBEsol+U single point (20 atoms, 54 k-points, spin-polarised): 13 s on 4 vCPUs (AMD EPYC).", "Our DFT code, PBEsol+U single point (20 atoms, 180 k-points, spin-polarised): 17 s on 16 vCPUs (Intel Xeon).", "Our DFT code, PBEsol+U relaxation (20 atoms, 54 k-points, spin-polarised, 6 steps): 26 s on 16 vCPUs (AMD EPYC).", "Our DFT code, PBEsol+U single point with band energies, 2 runs (20 atoms, 180 k-points, spin-polarised): 15 s (bands at 5 k-points) and 18 s (bands at 102 k-points) on 16 vCPUs (AMD EPYC).", "Our DFT code, PBEsol+U DFPT Γ-point phonons, permittivity and Born charges with their ground state (20 atoms, 72 k-points, 288-point k-mesh for the field's response in a reduced basis, spin-polarised): 20 min on 16 vCPUs (AMD EPYC).", "Together these used 5.6 vCPU-hours."]}}